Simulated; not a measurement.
{"series": "Core levels of the products of the adsorption of SiH4 on bare HfO₂", "what_changes": "its form and face", "about": "These values are gathered from the members' own records, and the series may have further members that aren't given here. A pair of members is compared in the methods that have both. The methods disagree on it if two put it in opposite orders, each by more than any stated margin, and it's otherwise too close to tell if one is within that margin. Signs are counted likewise. A percentage is null where the mean size is within the margin. Agreement between methods doesn't show that they're right.", "quantities": [{"quantity": "Si 2p3/2 binding energy from the clean face's vacuum level, in eV", "methods_and_checks": ["Plane-wave PAW DFT in VASP 6.6.1, as the difference of total energies with and without a core hole, corrected on a surface for the hole's periodic images. Each functional takes the same structure, which r²SCAN+rVV10 in our DFT code relaxed, mostly from a learned potential's proposal. Each element's binding energies are tied to one measured line, so the functionals' agreement on their size shows little, and it's their changes between members that test them. The runs have a frozen core, and on our test molecules r²SCAN's 2p shifts of Al, Si, P and S were on average 6 to 7% larger than all-electron PySCF's, by up to 0.6 eV, and some metals' were off by as large a share or more. A small shift whose initial- and final-state parts nearly cancel can be off by a larger one. A member with unlike atoms of an element gives the sort that its note names. Unless the quantity names an element, that atom can be of another element from one member to the next, as the one that binds comes first. Outside metals each face has its own zero, its vacuum level, so a change of binding energy between faces includes that of their potentials, and spectra wouldn't show it as it stands. Members can differ in their site and coverage, and their own records have the known errors."], "members": [{"member": "bare monoclinic HfO₂(-111)", "note": "2p3/2 of Si in SiH3, bonded to 3 H, and to O of the surface; its sort is unchecked against measurements", "r²SCAN": 105.84, "HSE06": 105.88, "PBEsol": 105.77}, {"member": "bare monoclinic HfO₂(001)", "note": "2p3/2 of Si in SiH3, bonded to 3 H, and to O of the surface; its sort is unchecked against measurements", "r²SCAN": 107.55, "HSE06": 107.62, "PBEsol": 107.42}], "agreement": {"margin": 0.1, "all methods": {"on_each_member's_sign": {"agree": 2, "disagree": 0}, "on_each_pair's_order": {"agree": 1, "disagree": 0}}, "HSE06 against r²SCAN": {"on_each_member's_sign": {"agree": 2, "disagree": 0}, "on_each_pair's_order": {"agree": 1, "disagree": 0}, "mean_difference": 0.055, "mean_absolute_difference_as_percent_of_the_mean_size": 0.1, "mean_absolute_difference_in_changes_between_members_as_percent_of_their_mean_size": 1.8}, "PBEsol against r²SCAN": {"on_each_member's_sign": {"agree": 2, "disagree": 0}, "on_each_pair's_order": {"agree": 1, "disagree": 0}, "mean_difference": -0.1, "mean_absolute_difference_as_percent_of_the_mean_size": 0.1, "mean_absolute_difference_in_changes_between_members_as_percent_of_their_mean_size": 3.5}}}, {"quantity": "shift from free SiH4's Si bonded to 4 H, in eV", "methods_and_checks": ["Plane-wave PAW DFT in VASP 6.6.1, as the difference of total energies with and without a core hole, corrected on a surface for the hole's periodic images. Each functional takes the same structure, which r²SCAN+rVV10 in our DFT code relaxed, mostly from a learned potential's proposal. Each element's binding energies are tied to one measured line, so the functionals' agreement on their size shows little, and it's their changes between members that test them. The runs have a frozen core, and on our test molecules r²SCAN's 2p shifts of Al, Si, P and S were on average 6 to 7% larger than all-electron PySCF's, by up to 0.6 eV, and some metals' were off by as large a share or more. A small shift whose initial- and final-state parts nearly cancel can be off by a larger one. A member with unlike atoms of an element gives the sort that its note names. Unless the quantity names an element, that atom can be of another element from one member to the next, as the one that binds comes first. Outside metals each face has its own zero, its vacuum level, so a change of binding energy between faces includes that of their potentials, and spectra wouldn't show it as it stands. Members can differ in their site and coverage, and their own records have the known errors."], "members": [{"member": "bare monoclinic HfO₂(-111)", "note": "2p3/2 of Si in SiH3, bonded to 3 H, and to O of the surface; counted from free SiH4's Si bonded to 4 H; its sort is unchecked against measurements", "r²SCAN": -1.26, "HSE06": -1.22, "PBEsol": -1.33}, {"member": "bare monoclinic HfO₂(001)", "note": "2p3/2 of Si in SiH3, bonded to 3 H, and to O of the surface; counted from free SiH4's Si bonded to 4 H; its sort is unchecked against measurements", "r²SCAN": 0.45, "HSE06": 0.52, "PBEsol": 0.32}], "agreement": {"margin": 0.1, "all methods": {"on_each_member's_sign": {"agree": 2, "disagree": 0}, "on_each_pair's_order": {"agree": 1, "disagree": 0}}, "HSE06 against r²SCAN": {"on_each_member's_sign": {"agree": 2, "disagree": 0}, "on_each_pair's_order": {"agree": 1, "disagree": 0}, "mean_difference": 0.055, "mean_absolute_difference_as_percent_of_the_mean_size": 6.4, "mean_absolute_difference_in_changes_between_members_as_percent_of_their_mean_size": 1.8}, "PBEsol against r²SCAN": {"on_each_member's_sign": {"agree": 2, "disagree": 0}, "on_each_pair's_order": {"agree": 1, "disagree": 0}, "mean_difference": -0.1, "mean_absolute_difference_as_percent_of_the_mean_size": 11.7, "mean_absolute_difference_in_changes_between_members_as_percent_of_their_mean_size": 3.5}}}, {"quantity": "shift from the substrate's own line, of a surface atom that the species has changed, in eV", "methods_and_checks": ["Plane-wave PAW DFT in VASP 6.6.1, as the difference of total energies with and without a core hole, corrected on a surface for the hole's periodic images. Each functional takes the same structure, which r²SCAN+rVV10 in our DFT code relaxed, mostly from a learned potential's proposal. Each element's binding energies are tied to one measured line, so the functionals' agreement on their size shows little, and it's their changes between members that test them. The runs have a frozen core, and on our test molecules r²SCAN's 2p shifts of Al, Si, P and S were on average 6 to 7% larger than all-electron PySCF's, by up to 0.6 eV, and some metals' were off by as large a share or more. A small shift whose initial- and final-state parts nearly cancel can be off by a larger one. A member with unlike atoms of an element gives the sort that its note names. Unless the quantity names an element, that atom can be of another element from one member to the next, as the one that binds comes first. Outside metals each face has its own zero, its vacuum level, so a change of binding energy between faces includes that of their potentials, and spectra wouldn't show it as it stands. Members can differ in their site and coverage, and their own records have the known errors."], "members": [{"member": "bare monoclinic HfO₂(-111)", "note": "1s of surface O bonded to 2 Hf, and to Si of the species; its sort is unchecked against measurements", "r²SCAN": 0.44, "HSE06": 0.4, "PBEsol": 0.38}, {"member": "bare monoclinic HfO₂(001)", "note": "1s of surface O bonded to 2 Hf, and to Si of the species; its sort is unchecked against measurements", "r²SCAN": 1.44, "HSE06": 1.43, "PBEsol": 1.33}], "agreement": {"margin": 0.1, "all methods": {"on_each_member's_sign": {"agree": 2, "disagree": 0}, "on_each_pair's_order": {"agree": 1, "disagree": 0}}, "HSE06 against r²SCAN": {"on_each_member's_sign": {"agree": 2, "disagree": 0}, "on_each_pair's_order": {"agree": 1, "disagree": 0}, "mean_difference": -0.025, "mean_absolute_difference_as_percent_of_the_mean_size": 2.7, "mean_absolute_difference_in_changes_between_members_as_percent_of_their_mean_size": 3.0}, "PBEsol against r²SCAN": {"on_each_member's_sign": {"agree": 2, "disagree": 0}, "on_each_pair's_order": {"agree": 1, "disagree": 0}, "mean_difference": -0.085, "mean_absolute_difference_as_percent_of_the_mean_size": 9.0, "mean_absolute_difference_in_changes_between_members_as_percent_of_their_mean_size": 5.0}}}]}